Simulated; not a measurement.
{"formula": "IrSbTe", "space_group": "P2_13", "property": "refractive index and optical absorption", "method": {"name": "r²SCAN by independent particles, moved to HSE06's gap, without excitons, local fields, phonons or spin–orbit coupling", "program": "dft", "known_error": "In our tests on 54 crystals with direct gaps over 1.2 eV, it missed the refractive index measured below the gap by 3% on average, while Abbe numbers were about a quarter too high, and absorption near the edge was often only half the measured."}, "notes": ["If p, d or f levels of Ir, Sb and Te form a band edge, spin–orbit coupling mixes them, which can brighten a weak or forbidden transition, though not one that parity forbids.", "The onsets share the error of HSE06's gap. In our tests on nine compounds of Pd, Pt or Ir without moments, none an oxide, fluoride or chloride, HSE06 missed the measured gap by 0.3 eV on average, either way.", "Coordinates of k are in the reciprocal axes of the conventional cell."], "caution": "Some of these results are doubtful; see the notes after them.", "values": {"refractive_index_at_long_wavelengths": 4.05, "electronic_permittivity": 16.4, "refractive_index_at_589_nm": 5.02, "abbe_number": null, "onset_of_direct_absorption_at_1_per_μm_eV": 1.63, "onset_above_band_gap_eV": 0.37, "onset_of_direct_absorption_at_10_per_μm_eV": 2.0, "direct_absorption_at_589_nm_per_μm": 12, "efficiency_of_an_ideal_solar_cell_0.5_μm_thick_by_direct_absorption_percent": 21.5}, "structure": {"cell": {"a": 6.448}, "sites": [["Ir", "4a", 0.0021, 0.0021, 0.0021], ["Sb", "4a", 0.6268, 0.6268, 0.6268], ["Te", "4a", 0.375, 0.375, 0.375]], "relaxed_in": "r²SCAN", "starting_structure": "a calculated one from the Materials Project"}, "ground_state": {"method": "r²SCAN", "program": "dft", "energy_above_hull_meV_per_atom": 0, "magnetic_order": "none"}, "notes_on_the_results": {"notes": ["Every transition is moved up by 0.32 eV, which makes the least direct gap 1.61 eV, as in HSE06. The band gap in HSE06 is 1.26 eV, and without phonons nothing is absorbed between the two.", "The transition across r²SCAN's least direct gap, at a point near k = (0.2, 0, 0), is forbidden or nearly so: its Kane energy 2|p|²/m is under 0.01 eV. The first transition at that point whose mean Kane energy is 1 eV or more lies 2.20 eV higher.", "Up to 9 eV, the mean ε₂, smoothed, has peaks of 26 at 3.2 eV and 21 at 4.8 eV.", "Light of 589 nm lies above the direct gap, so the index there is the real part of a complex one, which we haven't tested and which can change fast with the wavelength. The index rises by 0.3911 from 656 to 486 nm, for an Abbe number of 10.3, which doesn't count, since the crystal absorbs at or near those wavelengths.", "Sunlight (AM1.5G) offers 37.1 mA/cm² above the band gap of 1.26 eV, of which a film 500 nm thick on a mirror, with no reflection at its front, absorbs 24.5. With only the radiative loss of a perfect absorber with that gap, a film's efficiency would be 21.5%. That counts only direct absorption. With so indirect a gap a real film also absorbs with a phonon's help, as silicon does, and could be far more efficient.", "Spin–orbit coupling, which is left out, narrows the least direct gap by 0.06 eV, and may move the onsets by as much.", "The remaining notes are on the crystal's structure and ground state.", "Without spin–orbit coupling, a narrow gap in r²SCAN of a compound of Sb, Te, Hg or Tl can be too wide as well as too narrow."]}, "run_times": {"this_property": ["HSE06 single point with band energies (12 atoms, 54 k-points, bands at 3 k-points): 91 s on 16 vCPUs (Intel Xeon).", "r²SCAN single point with independent-particle optics, 2 runs (12 atoms, 54 k-points): 23 s (1 k-point for the optics, 38 empty bands) and 7.3 min (71 empty bands) on 4 vCPUs (Intel Xeon).", "Together these used 55 vCPU-minutes."]}}